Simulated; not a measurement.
{"formula": "Ag2ScInO4", "space_group": "P-3m1", "property": "point defect", "of": {"defect": "In on Ag's site"}, "method": {"name": "HSE06 supercell at one k-point, with the atoms held where r²SCAN left them after a search in PBEsol, and corrected for its size", "program": "VASP 6.6.1, with our DFT code for the band gap and the permittivities, and pydefect 0.10.1 for the correction"}, "notes": ["Charges from +2 to 0 were calculated, in a supercell of 72 atoms whose images lie 9.7 Å apart. There, at one mean-value k-point, away from Γ, VASP relaxed nine defect structures with PBEsol, and then, with r²SCAN, the best at each charge that the defect held. A relaxation stops, often at its first step in the second functional, once it is predicted to gain under 4 meV more in the first or 8 meV in the second, and that gain is counted. One that runs out of steps may have up to 50 meV left. The size correction (after Kumagai and Oba) uses a static permittivity of 7.9 to 11.8 by axis.", "Only the nearest neighbours are listed, so longer bonds may be left out.", "The remaining notes are on the crystal's structure and ground state.", "r²SCAN puts Cu's and Ag's filled d levels too high, so such a compound's gap is typically 0.8 to 1.5 eV too narrow, and can close."], "caution": "Some of these results are doubtful; see the notes after them.", "values": {"host_band_gap_eV": 2.18, "stable_charges": [2, 1, 0], "further_charges_may_be_stable": true, "transition_levels": [{"charges": "+2/+1", "above_valence_band_eV": 0.95, "below_conduction_band_eV": 1.23}, {"charges": "+1/0", "above_valence_band_eV": 1.36, "below_conduction_band_eV": 0.82}]}, "structure": {"cell": {"a": 3.243, "c": 12.524}, "sites": [["Ag", "2d", "1/3", "2/3", 0.246], ["Sc", "1a", 0, 0, 0], ["In", "1b", 0, 0, 0.5], ["O", "2d", "1/3", "2/3", 0.0805], ["O", "2d", "1/3", "2/3", 0.4126]], "relaxed_in": "r²SCAN", "starting_structure": "a calculated one from the Open Quantum Materials Database"}, "ground_state": {"method": "r²SCAN", "program": "our DFT code", "energy_above_hull_meV_per_atom": 3, "magnetic_order": "none"}, "notes_on_the_results": {"notes": ["VASP then ran HSE06 on three of the defect's structures and on the perfect cell, with the atoms held. Those are the states that were stable in r²SCAN or might become so, and the hybrid hasn't tested any other charge. The valence-band top is the perfect cell's highest level, moved by r²SCAN's step from its k-point to the true top, and the gap of 2.2 eV is HSE06's by our DFT code.", "As the Fermi level rises through the gap, the defect's charge goes from +2 to +1, then 0. (+2/+1) lies 0.95 eV above the valence-band top and 1.23 eV below the conduction-band bottom. (+1/0) lies 1.36 eV above the valence-band top and 0.82 eV below the conduction-band bottom. No negative state was found to be stable in the gap.", "Counting from the valence-band top, the study from r²SCAN's energies, in the same gap, has (+2/+1) at 1.07 eV; (+1/0) at 1.45 eV.", "At a charge of +2, it has 2 O at 2.00 to 2.03 Å, where Ag had 2 O at 2.08 Å, and lies 0.5 Å off the site. At a charge of +1, with one unpaired electron and 53% of the atoms' spin on one In and two O, it has 2 O at 2.10 to 2.13 Å, where Ag had 2 O at 2.08 Å, and lies 0.6 Å off the site. At a charge of 0, it has 2 O at 2.22 Å, where Ag had 2 O at 2.08 Å, and lies 0.5 Å off the site.", "No run was made at a negative charge, since the search stops where PBEsol shows no level of the defect's own for more electrons, so such a state isn't ruled out."], "on_the_method": {"known_error": "This sort of defect wasn't checked systematically, but donors' levels deeper than 0.1 eV were 0.3 eV from measured ones on average, and anion vacancies' 0.5 eV."}}, "run_times": {"this_property": ["Our DFT code, r²SCAN single point (8 atoms, 98 k-points): 7 s on 4 vCPUs (Intel Xeon).", "Our DFT code, HSE06 single point with band energies (8 atoms, 225 k-points, bands at 2 k-points): 63 s on 16 vCPUs (AMD EPYC).", "Our DFT code, r²SCAN single point with band energies (8 atoms, 225 k-points, bands at 4 k-points): 7 s on 4 vCPUs (Intel Xeon).", "Our DFT code, r²SCAN DFPT Γ-point phonons, permittivity and Born charges with their ground state (8 atoms, 225 k-points, further k-points of its own for the field's response): 25 s on 16 vCPUs (AMD EPYC).", "pydefect, finite-size charge corrections, 9 runs: 2 to 3 s each on 4 vCPUs, summing to 19 s.", "Its runs, timed or not, include those on the perfect crystal, and the semilocal search for the defect's structures."]}}